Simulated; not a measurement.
{"formula": "Sr2OI2", "space_group": "Ibam", "property": "orbital make-up of the electronic states", "method": {"name": "r²SCAN+rVV10, with Löwdin's projections of the states", "program": "our DFT code", "known_error": "In our tests on 61 crystals, our DFT code and VASP agreed within 0.05 eV on a centre and 1 point on a share nine times in ten, but another choice of orbitals often changes a share by 10 to 60% of itself, and typically moves a centre by 0.1 eV, or by 0.3 for an early metal's d and 0.7 for a metal's p."}, "notes": ["Our DFT code projects the states on free atoms' orbitals, made orthogonal by Löwdin's method, and our own script averages over energy, so counts and shares are approximate.", "A shell's centre is the mean energy of the middle 80% of its filled states, over all its element's atoms, and its marks are the means around their 10% and 90% points. Its count includes its share of the bonds, so a formally empty shell has one too.", "What a shell has below the lowest energy that is counted, as in the 2s bands of N, O and F, is left out, so its count can be short.", "Energies are from the valence-band top, and states are counted down to −12 eV. A shell may have gaps between its marks, so its centre is a mean and needn't be a level. Weight in a distant band can pull a mark far out, and the centre too.", "The shares of the highest filled and the lowest empty state are means over any states that are degenerate with them. Those within 0.3 eV can differ, since a flatter band nearby can outweigh that state.", "The rest of the states lies in shells that aren't named, such as most elements' outer s, or in no orbital, as between the atoms. Most metals' empty p shells aren't projected on, so their neighbours' counts and shares take in part of that weight.", "The empty d shell of Sr is projected on for the shares, and not for the counts.", "The d shell of Sr is wide enough to take in part of the neighbours' states, so its weight in the filled states can be too high.", "These states are calculated without spin–orbit coupling, which would split I 5p.", "The remaining notes are on the crystal's structure and ground state.", "The gap in r²SCAN+rVV10 is typically 20 to 30% too narrow, by our tests.", "With spin–orbit coupling a gap in r²SCAN+rVV10 is usually too narrow, so it needn't be nearer the real one than the gap without."], "values": {"filled_shells": {"O 2p": {"electrons_per_atom": 5.4, "centre_eV": -0.7, "lower_mark_eV": -1.7, "upper_mark_eV": -0.2}, "I 5p": {"electrons_per_atom": 5.7, "centre_eV": -1.67, "lower_mark_eV": -2.6, "upper_mark_eV": -0.5}}, "shares_within_0.3_eV_of_the_valence_band_top_percent": {"O 2p": 49, "I 5p": 45, "Sr 4d": 3, "the rest": 2}, "shares_within_0.3_eV_of_the_conduction_band_bottom_percent": {"Sr 4d": 89, "I 5p": 1, "the rest": 10}, "shares_of_the_highest_filled_state_percent": {"I 5p": 57, "O 2p": 41, "Sr 4d": 1, "the rest": 2}, "shares_of_the_lowest_empty_state_percent": {"Sr 4d": 90, "the rest": 10}}, "structure": {"cell": {"a": 7.379, "b": 13.063, "c": 6.485}, "sites": [["Sr", "8j", 0.1719, 0.0902, 0], ["O", "4a", 0, 0, 0.25], ["I", "8j", 0.1513, 0.3493, 0]], "relaxed_in": "r²SCAN+rVV10", "starting_structure": "a measured one from the Crystallography Open Database"}, "ground_state": {"method": "r²SCAN+rVV10", "program": "our DFT code", "energy_above_hull_meV_per_atom": 0, "magnetic_order": "none"}, "run_times": {"this_property": ["Our DFT code, r²SCAN+rVV10 single point with density of states, 2 runs (10 atoms, 5×5×5 k-mesh, 10×10×10 k-mesh for the density of states): 26 to 27 s each on 16 vCPUs (AMD EPYC).", "Of these, the runs added for the analysis of the shells (methods run: r²SCAN+rVV10) used 7.2 vCPU-minutes.", "Of these, the runs added for the analysis of the band edges (methods run: r²SCAN+rVV10) used 6.9 vCPU-minutes.", "A calculation may also rest on runs that weren't added for it."]}}